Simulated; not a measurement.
{"property": "formation energy and charge levels of a defect in a 2D semiconductor or insulator", "host": "monolayer SnSe₂ (1T)", "formula": "SnSe2", "defect": "an adatom of Sc", "symbol": "Sc_ad", "series": ["Adatoms on monolayer SnSe₂, with what is put in changing", "Monolayers with Sc as an adatom, with the host changing"], "method": "Plane-wave PAW DFT in our DFT code, on a free-standing monolayer that repeats only in its plane, with no symmetry and no vibrations. r²SCAN+rVV10 made 89 rough relaxations in a cell of 36 sites at one k-point, from different sites, remade bonds, random moves and net spins, and from the lowest neutral shapes among 120 relaxations in a learned potential. The search had no starts from the learned potential PET-MAD. In 3,051 other cases its starts gave a neutral form over 0.1 eV (4% of a typical gap) below the other first starts' in 1.0%, and such a form of another defect in 2.4%. That test covered only neutral states. r²SCAN+rVV10 relaxed the lowest few at each charge in the main cell of 108 sites at Γ, and HSE06, which has no dispersion here, relaxed the lowest few of those, and each charge's shape at the next. r²SCAN+rVV10 also tried HSE06's lowest. rev-vdW-DF2 relaxed only r²SCAN+rVV10's lowest, or failing that HSE06's. Each of these three functionals has its own lattice, which is held. Forces were brought under 0.025 eV/Å. The charges from −2 to +2 were tried. The screened hybrid is a single point on HSE06's structure. It is r²SCAN with a share of exact exchange that follows the sheet's calculated screening, from 10% at short range to 100% at long range. Spin–orbit coupling is only in the values that name it, which are single points with any moment along the normal. Each listed charge's lowest state in the main cell was tested by our DFT code's search for lower electronic states. A charged cell is corrected to a lone defect by our own form of the dielectric-slab correction (after Komsa and others, Phys. Rev. X 4, 031044), with r²SCAN+rVV10's static polarisabilities and the far atoms' potentials.", "lab_check_and_known_error": "This kind missed its lab check for levels, sites and ionisation energies, and passed it for the type of doping. The levels were measured by tunnelling in Mo and W dichalcogenides on substrates, while these sheets are free, and are themselves uncertain by 0.1 to 0.35 eV. With spin–orbit shifts added, HSE06's one-electron levels missed 21 measured depths by 0.30 eV on average (14% of the gap, against a mark of 10%), mostly by being shallower, and ordered 87% of clearly different pairs rightly. Its charge transition levels missed 12 by 0.29 eV (15%), the screened hybrid's by 0.27 (14%), and both ordered only 55% rightly. HSE06 had the measured type of doping in 24 of 26 cases, and the site, shape or spin in 10 of 14, some of them measured on thicker crystals, and two hosts' ionisation energies missed by 3% on average. Before doubtful measurements were set aside those were 25 of 29, 10 of 15 and, for three hosts, 6%. No formation energy was checked against a measurement. In r²SCAN+rVV10, and mostly in Mo and W dichalcogenides, a cell about twice as large moved formation energies and levels by 0.02 eV on average (under 1% of the mean energy or gap), though a shallow carrier's can move by 0.2. In that functional VASP repeated 49 formation energies to 0.02 eV on average (0.7% of their mean size), and 99 levels to under 0.01 eV (0.3% of the gap). In 59 cases from across this kind, a search with three times the starts found an HSE06 state that was over 0.1 eV lower (4% of a typical gap) at 10 of 195 charges, by up to 0.85 eV, though at none in a Mo or W dichalcogenide.", "definitions": "A defect counts as named while its guests stay near their sites and no other atom leaves its own by most of a bond. Other defects of the same atoms, such as swaps, weren't searched in full. Charge transition levels are thermodynamic, between the lowest shapes and spins found at each charge, and include the weakly screened energy of charging a sheet in vacuum. Of the band gaps, only the screened hybrid's and G₀W₀'s have that energy too, so a level just beyond another method's edge (a negative depth) can be inside a free sheet's gap. The screened hybrid's depths can be a few tenths of an eV too large, as its gap is mostly wider than G₀W₀'s and lacks spin–orbit coupling. A substrate or a dielectric would narrow the gap, and make donors and acceptors shallower. A carrier spreads over the cell if its mean weight on the outer half of the atoms is over 60% of that on all. A charge that is only such a carrier isn't counted, and a method that doesn't hold a charge has no value for its levels. A defect that is positive at mid-gap acts as a donor, and one that is negative as an acceptor, while a neutral one may still be a deep trap. There two charges are given where a level lies within 0.1 eV, and a neutral defect's spread carrier counts as given up. The screening length is 2π times the in-plane polarisability. One-electron levels are Kohn–Sham eigenvalues above that method's valence band, aligned by the far atoms with no charge correction. They're among the ten bands on either side of the last filled one, less those that spread over the cell. Without spin or spin–orbit coupling each holds two electrons. HSE06's solid reservoirs have r²SCAN+rVV10's cells, which are scaled to its own minimum unless they hold layers, chains or molecules. In a limit that is rich in one of the host's elements, the monolayer sets the other's, and no further compound is considered. A method in which the monolayer is unstable against its elements has no such limits. Heights count from the bent sheet, and nearest atoms are in Å from the defect's middle, with z along the normal. Moments are Hirshfeld's. A small v is a vacancy.", "notes": ["At the charge -1, r²SCAN+rVV10 didn't hold a further electron at the defect.", "At the charge -2, r²SCAN+rVV10 didn't hold a further electron at the defect.", "In the screened hybrid the charge +2 isn't listed as stable, since it's the lowest only at Fermi levels where the perfect sheet itself traps carriers, or within 0.05 eV of those."], "host_values": {"lattice_constants_Å": {"HSE06": [3.823], "r²SCAN+rVV10": [3.815], "rev-vdW-DF2": [3.848]}, "bonds_in_HSE06_Å": {"Sn–Se": [2.7]}, "band_gap_eV": {"HSE06": 1.52, "screened hybrid": 2.36, "r²SCAN+rVV10": 1.1, "rev-vdW-DF2": 0.71, "r²SCAN+rVV10 with spin–orbit coupling": 1.08, "G₀W₀ from r²SCAN, on HSE06's structure": 2.19}, "valence_band_from_the_vacuum_eV": {"HSE06": -6.58, "screened hybrid": -7.05, "r²SCAN+rVV10": -6.34, "rev-vdW-DF2": -6.17, "r²SCAN+rVV10 with spin–orbit coupling": -6.29}, "static_screening_length_in_r²SCAN+rVV10_Å": 57.8, "carriers_trapped_by_the_perfect_sheet": {"about": "In the same cells and methods, the sheet with no defect was searched for a pair of holes or of electrons that traps itself, from joined atoms and broken bonds, and in HSE06 for a single carrier, from a few distortions. A positive depth means that they are lower trapped than in the band, and a negative one that the state is metastable. No barrier to trapping was calculated, and none of this was checked against a measurement.", "states": [{"carriers": "two holes", "structure_in_HSE06": "Of the host's atoms, these have drawn together: Se–Se from 3.82 to 2.39 Å. Of the host's atoms, these have drawn apart: Se–Sn from 2.70 to 3.85 Å (×2). The sheet bends by 0.2 Å across the cell.", "transition": "(+2/0)", "above_the_valence_band_eV": {"HSE06": -0.08, "screened hybrid": 0.24, "r²SCAN+rVV10": -0.44}}]}, "formation_energy_eV_per_formula_unit": {"HSE06": -1.22, "r²SCAN+rVV10": -1.11, "rev-vdW-DF2": -0.81}}, "formation_energy_when_neutral_eV": {"caution": "Some of these results are doubtful; see the notes after them.", "from hcp Sc": {"HSE06": -1.86, "r²SCAN+rVV10": -1.91, "rev-vdW-DF2": -2.14}, "notes_on_the_results": {"caution": ["A carrier spreads over the cell, so this value depends on the cell's size. In r²SCAN+rVV10 it moves by +0.24 eV from Γ to the zone's boundary. At the charge 0 the adatom has sunk in and pushed the atom under it towards the other face, nearly as a split interstitial, so this isn't a plain adatom's value."]}}, "energy_released_as_the_free_neutral_atom_joins_the_sheet_eV": {"HSE06": 5.4, "r²SCAN+rVV10": 6.07, "rev-vdW-DF2": 6.26}, "charge_with_the_Fermi_level_at_mid_gap": {"HSE06": "+1", "screened hybrid": "+1", "r²SCAN+rVV10": "+1", "rev-vdW-DF2": "+1"}, "charges_stable_within_the_gap": {"HSE06": [1, 0], "screened hybrid": [1, 0]}, "charge_transition_levels": [{"transition": "(+2/+1)", "from_the_vacuum_eV": {"HSE06": -6.86, "screened hybrid": -6.91, "r²SCAN+rVV10": -6.84, "rev-vdW-DF2": -6.86, "r²SCAN+rVV10 with spin–orbit coupling": -6.83}, "above_the_valence_band_eV": {"HSE06": -0.28, "screened hybrid": 0.14, "r²SCAN+rVV10": -0.5, "rev-vdW-DF2": -0.69, "r²SCAN+rVV10 with spin–orbit coupling": -0.54}, "below_the_conduction_band_eV": {"HSE06": 1.8, "screened hybrid": 2.22, "r²SCAN+rVV10": 1.61, "rev-vdW-DF2": 1.4, "r²SCAN+rVV10 with spin–orbit coupling": 1.61}, "notes_on_the_results": {"caution": ["In HSE06 and the screened hybrid the perfect sheet's own level for trapped holes is deeper than this one or within 0.2 eV of it, so in this step the defect holds them little better, if at all."]}}, {"transition": "(+1/0)", "caution": "Some of these results are doubtful; see the notes after them.", "from_the_vacuum_eV": {"HSE06": -5.42, "screened hybrid": -5.44, "r²SCAN+rVV10": -5.56, "rev-vdW-DF2": -5.77, "r²SCAN+rVV10 with spin–orbit coupling": -5.55}, "above_the_valence_band_eV": {"HSE06": 1.16, "screened hybrid": 1.61, "r²SCAN+rVV10": 0.78, "rev-vdW-DF2": 0.4, "r²SCAN+rVV10 with spin–orbit coupling": 0.75}, "below_the_conduction_band_eV": {"HSE06": 0.36, "screened hybrid": 0.75, "r²SCAN+rVV10": 0.33, "rev-vdW-DF2": 0.31, "r²SCAN+rVV10 with spin–orbit coupling": 0.33}, "notes_on_the_results": {"caution": ["A carrier spreads over the cell, so this is a shallow, band-like level whose depth is mostly set by the cell's size, above all in the screened hybrid. In r²SCAN+rVV10 it moves by +0.18 eV from Γ to the zone's boundary. At the charge 0 the adatom has sunk in and pushed the atom under it towards the other face, nearly as a split interstitial, so this isn't a plain adatom's value."]}}], "agreement_of_the_methods": "HSE06, r²SCAN+rVV10 and rev-vdW-DF2 agree on the sign of the formation energy from the elements, and span 0.28 eV, or 13% of the largest. HSE06, screened hybrid, r²SCAN+rVV10 and rev-vdW-DF2 agree on its charge at mid-gap. From the vacuum, the 4 functionals' (+2/+1) levels span 0.07 eV, or 5% of HSE06's gap. From the vacuum, the 4 functionals' (+1/0) levels span 0.35 eV, or 23% of HSE06's gap.", "states": [{"charge": 2, "method": "HSE06", "net_spin_μB": 1, "structure": "One Sc lies 1.00 Å beyond the sheet's outer plane of atoms, in line with a site of Sn along the normal, with 3 Se at 2.51 Å and 1 Sn at 2.94 Å. Of the host's atoms, these have drawn apart: Se–Sn from 2.70 to 3.18 Å (×3).", "largest_moments_μB": ["Sn 0.18", "Sc 0.12", "Se 0.12", "Se 0.12", "Se 0.12"], "Bader_charges_e": ["Sc +1.71"], "one_electron_levels_in_the_gap_eV": {"HSE06": ["0.33: up, filled, 65% on Se, 23% on Sn, 12% on Sc", "1.01: down, empty, 63% on Se, 28% on Sn, 9% on Sc"], "r²SCAN+rVV10 with spin–orbit coupling": ["0.22: filled", "0.57: empty"]}, "charge_correction_eV": 2.44, "nearest_atoms": ["Sc 0.00 0.00 2.55", "Se 0.00 2.37 1.72", "Se 2.05 -1.19 1.72", "Se -2.05 -1.19 1.72", "Sn 0.00 0.00 -0.39"]}, {"charge": 1, "method": "HSE06", "net_spin_μB": 0, "structure": "One Sc lies 0.70 Å beyond the sheet's outer plane of atoms, in line with a site of Sn along the normal, with 3 Se at 2.56 Å and 1 Sn at 2.79 Å. Of the host's atoms, these have drawn apart: Se–Sn from 2.70 to 3.42 Å (×3).", "Bader_charges_e": ["Sc +1.69"], "one_electron_levels_in_the_gap_eV": {"HSE06": ["0.15: filled, 62% on Se, 23% on Sn, 15% on Sc"], "r²SCAN+rVV10 with spin–orbit coupling": ["0.11 (×2): filled"]}, "charge_correction_eV": 0.64, "nearest_atoms": ["Sc 0.00 0.00 2.28", "Se 0.00 2.51 1.80", "Se 2.18 -1.26 1.80", "Se -2.18 -1.26 1.80", "Sn 0.00 0.00 -0.51"]}, {"charge": 0, "method": "HSE06", "net_spin_μB": 1, "structure": "One Sc lies 0.67 Å beyond the sheet's outer plane of atoms, in line with a site of Sn along the normal, with 3 Se at 2.55 Å and 1 Sn at 2.78 Å. Of the host's atoms, these have drawn apart: Se–Sn from 2.70 to 3.43 Å and Se–Sn from 2.70 to 3.44 Å (×2).", "Bader_charges_e": ["Sc +1.68"], "electrons_spread_over_the_cell": 1, "one_electron_levels_in_the_gap_eV": {"HSE06": ["0.12: up, filled, 61% on Se, 23% on Sn, 16% on Sc", "0.13: down, filled, 61% on Se, 23% on Sn, 16% on Sc"], "r²SCAN+rVV10 with spin–orbit coupling": ["0.08 (×2): filled"]}, "nearest_atoms": ["Sc 0.00 0.00 2.24", "Se 2.17 -1.27 1.82", "Se -2.16 -1.27 1.80", "Se 0.00 2.51 1.79", "Sn 0.01 0.00 -0.54"]}], "lowest_neutral_shapes_of_the_search": [{"method": "r²SCAN+rVV10, roughly, in the small cell", "above_the_lowest_eV": 0.0, "net_spin_μB": 1, "structure": "One Sc lies 0.68 Å beyond the sheet's outer plane of atoms, in line with a site of Sn along the normal, with 3 Se at 2.52 and 2.55 (×2) Å and 1 Sn at 2.79 Å. Of the host's atoms, these have drawn apart: Se–Sn from 2.71 to 3.43 Å and Se–Sn from 2.71 to 3.47 Å (×2)."}, {"method": "r²SCAN+rVV10, roughly, in the small cell", "above_the_lowest_eV": 1.29, "net_spin_μB": 1, "structure": "One Sc lies 1.30 Å beyond the sheet's outer plane of atoms, in line with a site of Se on the sheet's far side along the normal, with 3 Se at 2.48 Å and 2 Sn at 3.56 Å."}, {"method": "r²SCAN+rVV10, roughly, in the small cell", "above_the_lowest_eV": 1.39, "net_spin_μB": 3, "structure": "One Sc lies 1.30 Å beyond the sheet's outer plane of atoms, in line with a site of Se on the sheet's far side along the normal, with 3 Se at 2.49 Å and 3 Sn at 3.62, 3.64 and 3.70 Å."}], "run_times": ["r²SCAN+rVV10 single point in our DFT code (36 atoms): 18 s on 4 vCPUs (AMD EPYC).", "r²SCAN+rVV10 rough relaxations of the search, up to eight in turn, in our DFT code, 16 runs (37 atoms): 67 to 4,923 s each on 4 vCPUs (AMD EPYC 9755).", "relaxations with a learned potential, and not DFT (37 atoms): 13 s on one shared H100.", "r²SCAN+rVV10 single point in our DFT code, 5 runs (108 to 109 atoms): 45 to 231 s each on 16 vCPUs (AMD EPYC, AMD EPYC 9755).", "r²SCAN+rVV10 relaxation in our DFT code, 9 runs (109 atoms): 261 to 1,029 s each on 16 vCPUs (AMD EPYC 9755, Intel Xeon Platinum 8375C).", "HSE06 single point in our DFT code (108 atoms): 14 s on one H200.", "HSE06 relaxation in our DFT code, 5 runs (109 atoms): 15 to 28 s each on one H100.", "HSE06 search for a lower electronic state in our DFT code, 3 runs (109 atoms): 36 to 42 s each on one H100.", "r²SCAN+rVV10 search for a lower electronic state in our DFT code, 3 runs (109 atoms): 286 to 474 s each on 16 vCPUs (AMD EPYC 9755, Intel Xeon 6975P-C).", "screened hybrid single point in our DFT code (108 atoms): 36 s on one H200.", "screened hybrid single point with a search for a lower electronic state in our DFT code, 3 runs (109 atoms): 54 to 130 s each on one H100.", "rev-vdW-DF2 single point in our DFT code (108 atoms): 47 s on 16 vCPUs (AMD EPYC).", "rev-vdW-DF2 relaxation with a search for a lower electronic state in our DFT code, 3 runs (109 atoms): 273 to 559 s each on 16 vCPUs (AMD EPYC 9755).", "r²SCAN+rVV10 spin–orbit single point in our DFT code (108 atoms): 14 s on one H200.", "r²SCAN+rVV10 spin–orbit single point with a search for a lower electronic state in our DFT code, 3 runs (109 atoms): 23 to 38 s each on one H100."]}